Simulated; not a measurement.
{"material": "amorphous Sn₅₈Zn₄₂ oxide", "family": "amorphous oxide semiconductors", "design": {"base": "Zn", "second": "Sn", "second_percent": 58, "third": null, "third_percent": 0, "fourth": null, "fourth_percent": 0}, "nominal_atomic_percent": {"O": 61.24, "Sn": 22.48, "Zn": 16.28}, "method": "One cell of this glass, which learned potentials quenched from the melt and DFT then relaxed. One cell's values scatter about the glass's. Springs kept the hot anions from pairing. So fast a quench leaves more disorder than a real glass has, and the composition may really crystallise or unmix. VASP then calculated the cells in r²SCAN+rVV10 at one k-point, without spin. A cell counts as relaxed if no force is over 0.15 eV/Å. A learned potential proposes how the ions follow a strain or a field, and directions in which it slides are pinned. That can leave one cell's modulus a fifth too high. The moduli are Voigt's averages, an upper bound. Neighbours are counted within 1.32 times the cation's usual distance to its three nearest anions, and their means are over the cations. The mean bond length averages each kind of bond's median. The formation energy is from the elements' crystals and molecules, whose runs had their own cutoff and k-meshes, with no correction. The electrons' responses are plain r²SCAN's. ε∞ is from our DFT code, by perturbation theory on a 3×3×3 mesh, with the cells as VASP had relaxed them. The ions' part of κ is VASP's, with Born charges from a finite field at one k-point. The spectrum is VASP's, of independent electrons on a 3×3×3 mesh, with the empty bands raised by HSE06's shift. Tauc's line is fitted where α is 30,000 to 200,000 per cm, and no gap is given where it ends well below the cells' lowest transitions. The index is at 633 nm, from our DFT code's ε∞, with that spectrum's dispersion.", "check_against_measurements": {"summary": "Against measurements on dense films and bulk glasses of oxides and oxynitrides, this method's mean error, and its root-mean-square error in a change, were: density 1% low and 5% (45 cases); Young's modulus 18% low and 21% (29 cases); index 1% high and 3% (34 cases); dielectric constant κ 3% low and 37% (76 cases); Tauc gap 13% low and 23% (31 cases, and 1 with no value). Over amorphous materials of all sorts, they were 1% high and 2% for 50 bond lengths, and 1% high and 13% for 53 coordination numbers. No formation energy or thermal conductivity was compared. Those cases had ε∞ from VASP's finite field at one k-point, so the index and κ with our DFT code's ε∞ haven't been compared with measurements.", "properties": {"density": {"bar": "met", "least_change_taken_as_resolved": "12%"}, "Young's modulus": {"bar": "missed, with an error in a change of 21% (23% among films), against a bar of 11% and 64% for predicting no change", "least_change_taken_as_resolved": "26%"}, "refractive index": {"bar": "missed, with an error in a change of 4.1% among films, against a bar of 3.5% and 19% for predicting no change", "least_change_taken_as_resolved": "7%"}, "dielectric constant κ": {"bar": "missed, with an error in a change of 37% (45% among films), against a bar of 15% and 90% for predicting no change", "least_change_taken_as_resolved": "57%"}, "mean bond length": {"bar": "missed, with an error in a change of 2.7% among films, against a bar of 2% and 22% for predicting no change", "least_change_taken_as_resolved": "4%"}, "mean coordination number": {"bar": "missed, with an error in a change of 13% (15% among films), against a bar of 10% and 69% for predicting no change", "least_change_taken_as_resolved": "17%"}}}, "atoms_in_the_cell": {"O": 60, "Sn": 22, "Zn": 16}, "density_g_per_cm3": 6.308, "youngs_modulus_gpa": 108.65, "mean_coordination": 5.237, "mean_bond_length_angstrom": 2.043, "formation_energy_ev_per_atom": -1.672, "static_dielectric_constant": 15.329, "refractive_index": 2.169, "bulk_modulus_gpa": 110.525, "shear_modulus_gpa": 40.658, "electronic_dielectric_constant": 4.391, "hse06_gap_between_levels_at_gamma_ev": 2.044, "failures": [], "structure_from_the_learned_potential": {"cubic_cell_side_angstrom": 10.678, "positions_angstrom": {"O": [[10.647, 2.984, 7.37], [10.028, 10.433, 3.493], [5.055, 0.988, 4.113], [3.166, 9.926, 8.703], [5.201, 8.731, 6.783], [9.812, 5.253, 9.137], [2.129, 5.63, 2.152], [10.066, 2.433, 9.631], [8.943, 8.03, 3.577], [3.804, 3.349, 3.564], [3.468, 1.104, 0.699], [6.433, 6.285, 6.429], [3.744, 9.728, 2.509], [7.723, 2.485, 8.581], [9.716, 3.066, 4.784], [4.411, 6.755, 8.832], [0.343, 0.058, 8.26], [7.185, 9.82, 5.145], [2.678, 0.002, 5.982], [0.98, 5.716, 4.61], [9.299, 5.361, 3.238], [2.006, 3.328, 5.394], [8.411, 3.899, 1.015], [4.603, 7.526, 0.881], [2.32, 8.419, 10.668], [10.134, 6.607, 0.863], [9.037, 8.981, 0.41], [8.34, 10.352, 8.728], [8.588, 8.353, 6.727], [6.859, 2.925, 5.988], [6.893, 4.623, 3.651], [0.246, 7.94, 8.546], [4.151, 2.202, 6.54], [5.931, 2.288, 1.544], [3.393, 7.194, 4.061], [1.463, 3.049, 0.291], [6.073, 0.562, 7.051], [6.251, 9.941, 1.55], [5.312, 2.172, 9.655], [9.198, 5.49, 6.299], [8.931, 0.684, 6.132], [0.358, 8.896, 5.684], [7.154, 6.577, 1.316], [7.765, 1.728, 3.377], [1.835, 1.092, 3.544], [10.364, 2.61, 2.404], [0.531, 10.599, 0.551], [7.829, 7.005, 9.051], [1.473, 5.044, 7.297], [4.379, 4.366, 0.967], [6.026, 9.361, 9.368], [3.896, 5.298, 5.657], [2.625, 3.012, 8.727], [6.01, 7.416, 3.894], [1.929, 5.554, 9.756], [8.289, 1.175, 0.433], [6.759, 4.787, 9.972], [1.116, 8.242, 2.769], [5.006, 4.287, 7.93], [2.584, 7.812, 6.723]], "Sn": [[1.531, 9.488, 7.217], [9.202, 9.445, 5.02], [3.23, 3.948, 7.026], [9.438, 1.444, 7.933], [7.109, 2.781, 10.578], [4.81, 7.161, 5.574], [0.136, 4.308, 5.846], [5.889, 2.511, 7.719], [8.49, 5.793, 10.673], [7.013, 9.422, 7.374], [2.801, 5.053, 3.929], [0.771, 3.953, 9.142], [3.217, 1.707, 4.797], [10.533, 1.756, 0.71], [9.369, 6.806, 7.794], [7.478, 10.066, 10.657], [3.501, 2.967, 10.569], [7.682, 6.551, 3.229], [4.903, 0.653, 2.085], [4.216, 8.448, 9.765], [8.647, 3.465, 3.049], [7.014, 1.142, 5.067]], "Zn": [[2.471, 6.555, 8.18], [0.281, 6.06, 2.556], [6.133, 5.891, 8.333], [4.241, 10.491, 7.064], [0.88, 7.021, 10.349], [5.403, 5.841, 0.371], [10.002, 8.96, 2.095], [7.309, 4.757, 5.725], [5.245, 8.444, 2.497], [1.56, 7.634, 4.805], [2.74, 7.465, 1.783], [2.311, 10.444, 10.554], [5.407, 3.793, 2.635], [10.208, 9.539, 9.632], [10.636, 1.495, 4.021], [1.857, 9.96, 3.093]]}}, "structure_relaxed_by_dft": {"cubic_cell_side_angstrom": 10.672, "positions_angstrom": {"O": [[10.635, 2.988, 7.368], [10.035, 10.425, 3.495], [5.057, 0.994, 4.114], [3.162, 9.921, 8.692], [5.195, 8.726, 6.782], [9.804, 5.249, 9.135], [2.126, 5.622, 2.14], [10.065, 2.431, 9.636], [8.935, 8.028, 3.581], [3.802, 3.345, 3.566], [3.476, 1.091, 0.691], [6.427, 6.287, 6.423], [3.746, 9.724, 2.533], [7.724, 2.49, 8.57], [9.694, 3.067, 4.789], [4.415, 6.751, 8.842], [0.351, 0.066, 8.257], [7.179, 9.814, 5.132], [2.668, 0.002, 5.97], [0.986, 5.71, 4.611], [9.296, 5.359, 3.247], [1.996, 3.31, 5.394], [8.406, 3.904, 1.013], [4.605, 7.532, 0.889], [2.318, 8.422, 10.668], [10.126, 6.606, 0.862], [9.026, 8.96, 0.408], [8.339, 10.348, 8.721], [8.58, 8.345, 6.724], [6.847, 2.927, 5.982], [6.885, 4.621, 3.646], [0.26, 7.941, 8.539], [4.147, 2.192, 6.535], [5.93, 2.282, 1.534], [3.393, 7.182, 4.039], [1.473, 3.04, 0.303], [6.078, 0.56, 7.052], [6.252, 9.937, 1.55], [5.309, 2.167, 9.646], [9.196, 5.489, 6.3], [8.937, 0.685, 6.12], [0.351, 8.88, 5.692], [7.152, 6.579, 1.322], [7.756, 1.727, 3.37], [1.828, 1.104, 3.526], [10.36, 2.62, 2.408], [0.528, 10.585, 0.558], [7.836, 7.022, 9.051], [1.468, 5.043, 7.296], [4.378, 4.361, 0.963], [6.015, 9.36, 9.375], [3.886, 5.291, 5.654], [2.61, 2.995, 8.717], [6.006, 7.405, 3.906], [1.926, 5.543, 9.754], [8.282, 1.177, 0.427], [6.758, 4.79, 9.958], [1.112, 8.23, 2.77], [4.989, 4.284, 7.936], [2.597, 7.803, 6.707]], "Sn": [[1.533, 9.481, 7.212], [9.196, 9.441, 5.021], [3.222, 3.935, 7.019], [9.438, 1.442, 7.929], [7.106, 2.783, 10.566], [4.792, 7.158, 5.576], [0.135, 4.304, 5.84], [5.884, 2.51, 7.714], [8.483, 5.797, 10.669], [7.004, 9.41, 7.379], [2.8, 5.052, 3.919], [0.767, 3.951, 9.139], [3.209, 1.7, 4.79], [10.547, 1.758, 0.719], [9.376, 6.808, 7.791], [7.477, 10.063, 10.651], [3.502, 2.957, 10.56], [7.678, 6.548, 3.236], [4.904, 0.651, 2.09], [4.211, 8.449, 9.772], [8.638, 3.466, 3.043], [7.011, 1.141, 5.063]], "Zn": [[2.483, 6.544, 8.172], [0.277, 6.057, 2.555], [6.133, 5.893, 8.321], [4.241, 10.495, 7.052], [0.893, 7.023, 10.361], [5.395, 5.843, 0.368], [9.996, 8.952, 2.09], [7.315, 4.756, 5.722], [5.255, 8.444, 2.509], [1.551, 7.641, 4.787], [2.751, 7.469, 1.802], [2.3, 10.45, 10.519], [5.411, 3.788, 2.631], [10.205, 9.529, 9.626], [10.622, 1.497, 4.033], [1.844, 9.965, 3.066]]}}, "run_times": ["r²SCAN response to a field in our DFT code, 4 runs (98 atoms): 26 to 28 s each on one H100."]}